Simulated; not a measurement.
{"formula": "Ba2EuNpO6", "space_group": "P-1", "property": "electric field gradients and quadrupole couplings", "method": {"name": "r²SCAN+U (U = 1 eV on Np)", "program": "dft", "known_error": "In our tests on 74 crystals, none a known magnet or with a U, 83 quadrupole couplings lay typically 10% from the measured ones, but small ones can be far off, and in four salts with nearly degenerate d orbitals Fe's Mössbauer splittings were mostly 1.6 to 3 times too large."}, "notes": ["The gradients are for atoms at rest. Vzz is the tensor's principal value of largest size. A coupling is the size of eQVzz/h, for the isotope's tabulated quadrupole moment Q (Stone, IAEA, INDC(NDS)-0833, 2021). A site's number counts its element's sites in the structure's order.", "Spin–orbit coupling is left out, which can move the gradients at and beside Eu and Np. In our tests it moved some heavy elements' by next to nothing, and Bi's in Bi₂Se₃ by over half.", "The gradients are those of the magnetic state, whose order, uneven filling of the orbitals or slight distortion can give a site a gradient or an asymmetry that the structure's symmetry forbids. Where it makes a site's atoms differ, the largest is given. An NQR line leaves out the hyperfine field of that order, which would split it.", "The remaining notes are on the crystal's structure and ground state.", "r²SCAN can make the volume of a compound of divalent Eu 5% too small. It also binds trivalent Eu too weakly, by about 0.6 eV for each Eu atom beyond its usual error, in our test against measurement.", "The ground state's moments on neptunium are the spins alone, without the orbital moments that spin–orbit coupling brings. The real moments on neptunium, and their order, may be quite different, or they may vanish.", "r²SCAN+U can choose the wrong magnetic order, or give one to a crystal that really has none.", "With a U, an order of the f orbitals can distort a crystal far more than it really does."], "caution": "Some of these results are doubtful; see the notes after them.", "structure": {"cell": {"a": 6.201, "b": 6.226, "c": 8.763, "alpha": 90.4, "beta": 90.12, "gamma": 90.03}, "sites": [["Ba", "2i", 0.0226, 0.5034, 0.2537], ["Ba", "2i", 0.4747, 0.0067, 0.7461], ["Eu", "1a", 0, 0, 0], ["Eu", "1h", 0.5, 0.5, 0.5], ["Np", "1b", 0, 0, 0.5], ["Np", "1e", 0.5, 0.5, 0], ["O", "2i", 0.0239, 0.9201, 0.7398], ["O", "2i", 0.204, 0.2727, 0.5361], ["O", "2i", 0.2407, 0.295, 0.9571], ["O", "2i", 0.2739, 0.7961, 0.457], ["O", "2i", 0.2927, 0.7555, 0.0404], ["O", "2i", 0.4853, 0.4246, 0.231]], "relaxed_in": "r²SCAN+U (U = 1 eV on Np)", "starting_structure": "a guess, made by putting other elements into another crystal's structure, and relaxing or resizing it with learned potentials"}, "values": {"sites": {"Ba1": {"Vzz_1e21_V_per_m2": -7.52, "asymmetry": 0.2, "isotope": "137Ba", "quadrupole_coupling_size_MHz": 42.9, "highest_NQR_line_MHz": 21.6}, "Ba2": {"Vzz_1e21_V_per_m2": -8.77, "asymmetry": 0.2, "isotope": "137Ba", "quadrupole_coupling_size_MHz": 50.0, "highest_NQR_line_MHz": 25.2}, "Eu1": {"Vzz_1e21_V_per_m2": null}, "Eu2": {"Vzz_1e21_V_per_m2": null}, "Np1": {"Vzz_1e21_V_per_m2": null}, "Np2": {"Vzz_1e21_V_per_m2": null}, "O1": {"Vzz_1e21_V_per_m2": 0.27, "asymmetry": 0.39, "Vzz_axis": "at 80° to its shortest bond (to Np)", "isotope": "17O", "quadrupole_coupling_size_MHz": 0.17, "highest_NQR_line_MHz": 0.049}, "O2": {"Vzz_1e21_V_per_m2": 0.98, "asymmetry": 0.7, "Vzz_axis": "at 82° to its shortest bond (to Np)", "isotope": "17O", "quadrupole_coupling_size_MHz": 0.608, "highest_NQR_line_MHz": 0.169}, "O3": {"Vzz_1e21_V_per_m2": 1.59, "asymmetry": 0.52, "Vzz_axis": "towards a neighbouring Np", "isotope": "17O", "quadrupole_coupling_size_MHz": 0.986, "highest_NQR_line_MHz": 0.282}, "O4": {"Vzz_1e21_V_per_m2": -0.93, "asymmetry": 0.16, "Vzz_axis": "at 55° to its shortest bond (to Np)", "isotope": "17O", "quadrupole_coupling_size_MHz": 0.573, "highest_NQR_line_MHz": 0.171}, "O5": {"Vzz_1e21_V_per_m2": 1.57, "asymmetry": 0.6, "Vzz_axis": "towards a neighbouring Np", "isotope": "17O", "quadrupole_coupling_size_MHz": 0.974, "highest_NQR_line_MHz": 0.276}, "O6": {"Vzz_1e21_V_per_m2": 1.72, "asymmetry": 0.64, "Vzz_axis": "towards a neighbouring Np", "isotope": "17O", "quadrupole_coupling_size_MHz": 1.07, "highest_NQR_line_MHz": 0.3}}}, "ground_state": {"method": "r²SCAN+U", "program": "dft", "energy_above_hull_meV_per_atom": 0, "magnetic_order": "ferrimagnetic", "kind_of_order_is_decided_in_this_method": false}, "notes_on_the_results": {"notes": ["In 10²¹ V/m², Vzz comes out as −5.63 (asymmetry 0.87) at Eu1 and +5.89 (asymmetry 0.39) at Eu2. That isn't given as a value, since the f shell isn't half full, and this calculation can't be relied on for which of its orbitals are filled.", "In 10²¹ V/m², Vzz comes out as −4.8 (asymmetry 0.67) at Np1 and −7.67 (asymmetry 0.90) at Np2. That isn't given as a value, since the f shell may be partly filled, and this calculation can't be relied on for which of its orbitals are filled.", "By Löwdin's projections, O3's p orbital along the axis of Vzz holds 1.54 electrons, and the two across it 1.64 each on average; O5's p orbital along the axis of Vzz holds 1.54 electrons, and the two across it 1.64 each on average; O6's p orbital along the axis of Vzz holds 1.54 electrons, and the two across it 1.64 each on average. These counts move charge from anions to cations, so they compare only between sites with like neighbours, and to about 0.03 electron. In our tests an imbalance of under 0.2 electron followed the gradient poorly.", "At Ba1 and Ba2, a coarser mesh of k-points may change the gradient by up to a quarter, or by 0.04 × 10²¹ V/m² where it is small.", "Where the asymmetry is near 1, Vzz's sign and axis say little.", "The remaining notes are on the crystal's structure and ground state.", "The crystal's relaxation began in space group P2_1/c with 20 atoms in the primitive cell, and didn't keep that symmetry.", "One structure of this formula that might lie lower, Ba₂EuNpO₆ (structure by analogy, space group P2_1/c, with 20 atoms in its primitive cell), went uncalculated, so the energy above the hull may be too low.", "Its Eu has a moment of about 6 μB, which marks it as trivalent, or nearly so. The real trivalent ion has no moment in its ground state, since its orbital moment, which is left out here, cancels its spin. r²SCAN+U also puts its one empty majority-spin 4f level at or just above the Fermi level, which closes any real gap or makes it far too narrow.", "The magnetic order is undecided, since the lowest states are too close to rank with confidence.", "The electrons with a U may settle in several states, and this is the lowest that a search found in this cell.", "r²SCAN puts europium's filled 4f states too high, which often closes a gap, and then makes its magnetic order unreliable. In that functional the crystal's electrons nearly fill whole bands, so the real one may well be a semiconductor."]}, "run_times": {"this_property": ["r²SCAN+U single point with electric field gradients, 2 runs (20 atoms, spin-polarised): 6.0 min (256 k-points) and 11 min (540 k-points) on 16 vCPUs (Intel Xeon).", "r²SCAN+U single point (20 atoms, 256 k-points, spin-polarised): 9.0 min on 16 vCPUs (Intel Xeon).", "Together these used 7.0 vCPU-hours."]}}